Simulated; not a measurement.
{"formula": "Ba2Np3Se8", "space_group": "C2/m", "property": "relaxed structure and formation energy", "method": {"name": "r²SCAN+rVV10", "program": "dft", "known_error": "On compounds of Pa to Cm in our tests, with or without rVV10, it missed over 50 measured formation enthalpies by 0.07 to 0.08 eV per atom and 147 volumes by 2.2% on average."}, "notes": ["A learned potential took the relaxation's first steps, and DFT finished it. No distortion of lower symmetry was looked for, except any that an order of spins or orbitals brings, so the crystal may be unstable against one.", "The values with spin–orbit coupling rest on a further run, with no atom moved and the spins started along c. All the others leave it out. With Pa to Cm we haven't tested the coupling's effect on the formation energy against measurement, and it can differ much between functionals and between programs.", "The hull is built from a list of measured and predicted phases of these elements, in the same method. Most of those were relaxed by a learned potential and then loosely by DFT, which in a few left the potential's cell as it was.", "In our tests the cohesive energies of Th to Cm missed by up to 1 eV per atom.", "A label such as Np1 counts that element's sites, in the structure's order.", "The formation energy is relative to bcc Ba, α-Np and trigonal Se.", "Our list of phases has no other structure of this formula, so none was compared.", "A partly filled 5f shell has several states in r²SCAN, and a calculation can end in one that is up to 0.1 eV per atom above the lowest, with another gap and another ranking of the magnetic orders.", "The moments on neptunium are the spins alone, without the orbital moment, which opposes the spin and is usually as large or larger. The real moments on neptunium, and their order, may be quite different, or they may vanish.", "Neptunium has no stable isotope, so this crystal is radioactive.", "r²SCAN+rVV10 can choose the wrong magnetic order, or give one to a crystal that really has none."], "values": {"formation_energy_eV_per_atom": -1.809, "energy_above_hull_meV_per_atom": 78, "cohesive_energy_eV_per_atom": 4.95, "band_gap_eV": 0.99, "gap_is_direct": true, "least_direct_gap_eV": 0.99, "density_g_per_cm3": 6.03, "volume_Å3_per_atom": 34.24, "magnetic_order": "antiferromagnetic", "kind_of_order_is_decided_in_this_method": true, "net_moment_μB_per_formula_unit": 0.0, "formation_energy_with_spin_orbit_eV_per_atom": -1.803, "band_gap_with_spin_orbit_eV": 0.92, "dimensions_of_bonding": 3, "is_polar": false, "nearest_neighbours_Å": {"Np–Se": 2.78, "Ba–Se": 3.2}, "neighbours": {"Ba": "6 Se at 3.20 to 3.32 Å [BaSe₆ trigonal prism]", "Np1": "6 Se (4 at 2.79 and 2 at 2.85 Å) [NpSe₆ octahedron, angles 85 to 95°]", "Np2": "6 Se (2 at 2.78, 2 at 2.82 and 2 at 2.91 Å) [NpSe₆ octahedron, angles 83 to 100°]", "Se1": "3 Np (1 at 2.85 and 2 at 2.91 Å) and 1 Ba at 3.32 Å", "Se2": "2 Np at 2.78 Å (96° apart) and 1 Ba at 3.23 Å", "Se3": "2 Np at 2.79 and 2.82 Å (98° apart) and 2 Ba at 3.20 and 3.31 Å"}, "lowest_mixture_of_other_formulas": [{"formula": "BaNp2Se5", "space_group": "P2_1/c", "share_of_atoms": 0.615, "formation_energy_eV_per_atom": -1.844, "structure_is_by_analogy": true}, {"formula": "BaNpSe3", "space_group": "Pnma", "share_of_atoms": 0.385, "formation_energy_eV_per_atom": -1.957, "structure_is_from": "Alexandria"}], "energy_above_that_mixture_meV_per_atom": 78}, "structure": {"cell": {"a": 15.341, "b": 8.467, "c": 7.252, "beta": 109.08}, "sites": [["Ba", "4i", 0.2712, 0, 0.8342], ["Np", "2a", 0, 0, 0], ["Np", "4h", 0, 0.2569, 0.5], ["Se", "4i", 0.1044, 0, 0.4058], ["Se", "4i", 0.3831, 0, 0.5262], ["Se", "8j", 0.1077, 0.2271, 0.8962]], "relaxed_in": "r²SCAN+rVV10", "before_relaxation": {"source": "a calculated one from the Alexandria database", "space_group": "C2/m", "cell": {"a": 15.489, "b": 8.512, "c": 7.259, "beta": 108.86}, "sites": [["Ba", "4i", 0.2702, 0, 0.8333], ["Np", "2a", 0, 0, 0], ["Np", "4h", 0, 0.2553, 0.5], ["Se", "4i", 0.1021, 0, 0.4031], ["Se", "4i", 0.3871, 0, 0.5323], ["Se", "8j", 0.1066, 0.2261, 0.8953]]}}, "notes_on_the_results": {"notes": ["Through its 6 Se, Ba shares edges with 2 Ba and 3 Np, and corners with 7 Np. Through its 6 Se, Np1 shares edges with 2 Ba and 4 Np, and corners with 6 Ba. Through its 6 Se, Np2 shares edges with 2 Ba and 4 Np, and corners with 4 Ba.", "Its gap is called direct or indirect in the zone of the magnetic cell, which is twice as large as the crystal's primitive cell and folds its bands. r²SCAN puts the filled 5f levels of neptunium too high and the empty ones too low, so the real gap may be much wider than r²SCAN's."]}, "run_times": {"relaxation_and_ground_state": ["The learned potential PET-OMat, first guess at the structure, which DFT may not use (13 atoms): 7 s on 4 vCPUs (Intel Xeon).", "r²SCAN+rVV10 single point (13 atoms, 24 k-points, spin-polarised): 2.3 min on 4 vCPUs (Intel Xeon).", "r²SCAN+rVV10 single point, 16 runs (spin-polarised): from 44 s (13 atoms, 84 k-points, light settings) to 17 min (26 atoms, 48 k-points, light settings) on 16 vCPUs (Intel Xeon), summing to 93 min.", "r²SCAN+rVV10 single point, 3 runs (26 atoms, 48 k-points, spin-polarised, light settings): 17 to 20 min each on 32 vCPUs (Intel Xeon), summing to 55 min.", "r²SCAN+rVV10 relaxation, 6 runs (spin-polarised): from 3.4 min (13 atoms, 24 k-points, 6 steps) to 16 min (26 atoms, 24 k-points, 5 steps) on 16 vCPUs (Intel Xeon), summing to 54 min.", "r²SCAN+rVV10 single point, with its SCF unconverged, 2 runs (26 atoms, 48 k-points, spin-polarised, light settings): 14 to 15 min each on 16 vCPUs (Intel Xeon).", "r²SCAN+rVV10 single point with band energies, 3 runs (26 atoms, spin-polarised): from 5.2 min (12 k-points, bands at 13 k-points) to 14 min (64 k-points, bands at 65 k-points) on 16 vCPUs (Intel Xeon), summing to 30 min.", "r²SCAN+rVV10+SOC single point with band energies (26 atoms, 12 k-points, bands at 13 k-points): 56 min on 16 vCPUs (Intel Xeon).", "Together these used 100 vCPU-hours."]}}